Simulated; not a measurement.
{"formula": "Fe3NiIr2", "space_group": "Cmmm", "property": "Bader charges", "method": {"name": "r²SCAN, with Bader's analysis of the density", "program": "our DFT code", "known_error": "In our tests on over 100 crystals, our DFT code's and VASP's mean charges of an element differed by 0.01 e in the median, and by about 0.3 e at most, in perchlorates, where our DFT code's match a calculation with all the electrons."}, "notes": ["Sites are numbered by element in the order of the structure's list, and are given only where an element's atoms differ by 0.05 e or more.", "A Bader charge is not an oxidation state: in a salt it's usually smaller, and in an alloy it also counts how the atoms share the space.", "Our own script averages the atoms' charges, and gives any maximum of the density on a bond between two like atoms of a non-metal or metalloid to those atoms.", "Electrons between the atoms, as in an electride, count as an atom's unless the density has a maximum there.", "The values leave out spin–orbit coupling.", "The remaining notes are on the crystal's structure and ground state.", "r²SCAN puts the magnetic metals Cr, Fe and Co too low in energy beside many of their compounds, so one that has been made can seem unstable, most of all where that element is among its competing phases.", "r²SCAN can give a metal moments that are too large, or that the real one lacks, and can choose the wrong order."], "structure": {"cell": {"a": 3.84, "b": 11.447, "c": 3.457}, "sites": [["Fe", "2a", 0, 0, 0], ["Fe", "4i", 0, 0.3363, 0], ["Ni", "2c", 0.5, 0, 0.5], ["Ir", "4j", 0, 0.1633, 0.5]], "relaxed_in": "r²SCAN", "starting_structure": "a calculated one from the Alexandria database"}, "values": {"mean_charges_e": {"Fe": 0.65, "Ni": -0.17, "Ir": -0.89}, "charges_of_unlike_sites_e": {"Fe1": 0.6, "Fe2": 0.68}, "mean_basin_volumes_Å3": {"Fe": 9.9, "Ni": 11.5, "Ir": 17.5}}, "ground_state": {"method": "r²SCAN", "program": "our DFT code", "energy_above_hull_meV_per_atom": 48, "magnetic_order": "antiferromagnetic"}, "run_times": {"this_property": ["Our DFT code, r²SCAN single point with Bader charges (12 atoms, 540 k-points, spin-polarised): 38 s on 16 vCPUs (AMD EPYC)."]}}